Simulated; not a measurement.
{"formula": "GaSeBr", "space_group": "Pmn2_1", "property": "spin–orbit splittings at the band edges", "method": {"name": "r²SCAN with spin–orbit coupling", "program": "our DFT code", "known_error": "In our tests on 11 semiconductors with no atom heavier than tellurium, r²SCAN's split-off energies were typically 5% under the measured ones (in Carrier and Wei, arXiv:cond-mat/0403409), while its gaps are usually too narrow, and its spin splittings have had only one test against measurement (Sakano et al., arXiv:1205.3005)."}, "notes": ["The bands, and so the gap, were made self-consistent with spin–orbit coupling, with no atom moved.", "Coordinates of k are in the reciprocal axes of the conventional cell.", "The remaining notes are on the crystal's structure and ground state.", "The gap in r²SCAN+rVV10 is typically 20 to 30% too narrow, by our tests."], "structure": {"cell": {"a": 3.826, "b": 7.791, "c": 5.504}, "sites": [["Ga", "2a", 0, 0.1212, 0], ["Se", "2a", 0, 0.8537, 0.2255], ["Br", "2a", 0, 0.3641, 0.2357]], "relaxed_in": "r²SCAN+rVV10", "starting_structure": "a calculated one from the Alexandria database"}, "values": {"r²SCAN_gap_without_the_coupling_eV": 2.65, "r²SCAN_gap_with_the_coupling_eV": 2.54, "valence_top_at": "near k = (0.01, 0, 0)", "conduction_bottom_at": "Γ", "valence_spin_splitting_meV": 11, "valence_spin_splitting_coefficient_α_eV_Å": 0.33, "conduction_spin_splitting_meV": 0, "conduction_spin_splitting_coefficient_α_eV_Å": 0.17}, "ground_state": {"method": "r²SCAN+rVV10", "program": "our DFT code", "energy_above_hull_meV_per_atom": 0, "magnetic_order": "none"}, "repeats": [{"of": "a study of the band edges with spin–orbit coupling", "report": ["VASP calculated the crystal again in r²SCAN with spin–orbit coupling, self-consistently and with no atom moved. VASP's levels were taken at the k-points of our DFT code's edges. The bands without the coupling are our DFT code's, and so is the finding of which levels have opposed spins.", "Band gap with the coupling: 2.51 eV, indirect, from a point near k = (0.01, 0, 0) to Γ. At the conduction edge's k-point the direct gap is only 1.9 meV wider. Here k is in the reciprocal axes of the conventional cell.", "Without the coupling, neither edge is a threefold level that lies clear of the other bands, so no split-off energy is given.", "Spins at the valence edge: the band's two branches lie 11 meV apart. The edge lies 0.017 Å⁻¹ from Γ, where time reversal makes them meet, and 1.9 meV higher than the band there. Near Γ they part by 2αk, with a linear coefficient α of 0.32 eV Å along [1 0 0] and next to nothing across it.", "Spins at the conduction edge: the band's two branches lie within 1 meV of each other. Near Γ they part by 2αk, with a linear coefficient α of 0.17 eV Å along [1 0 0] and next to nothing across it."]}], "notes_on_the_results": {"notes": ["Without the coupling, neither edge is a threefold level that lies clear of the other bands, so no split-off energy is given.", "Spins at the valence edge: the band's two branches lie 11 meV apart. The edge lies 0.017 Å⁻¹ from Γ, where time reversal makes them meet, and 1.9 meV higher than the band there. Near Γ they part by 2αk, with a linear coefficient α of 0.33 eV Å along [1 0 0] and next to nothing across it. The spins keep mostly to one axis, along [0 1 0]. Their component along it makes up 100% of their squared length, with each direction of k weighted by its splitting squared. Rashba's pattern makes up 53% of the spins' squared length, with the same weights.", "Spins at the conduction edge: the band's two branches lie within 1 meV of each other. Near Γ they part by 2αk, with a linear coefficient α of 0.17 eV Å along [1 0 0] and next to nothing across it. The spins keep mostly to one axis, along [0 1 0]. Their component along it makes up 95% of their squared length, with each direction of k weighted by its splitting squared. Rashba's pattern makes up 71% of the spins' squared length, with the same weights."]}, "run_times": {"this_property": ["Our DFT code, r²SCAN single point, 2 runs (6 atoms): 7 s (48 k-points) and 25 s (240 k-points) on 4 vCPUs (Intel Xeon).", "Our DFT code, r²SCAN single point with band energies, 2 runs (6 atoms, 48 k-points): 12 s (bands at 5 k-points) and 27 s (bands at 87 k-points) on 4 vCPUs (Intel Xeon).", "Our DFT code, r²SCAN+SOC single point with band energies (6 atoms, 48 k-points, with a search for the band edges over many further k-points): 31 s on 16 vCPUs (Intel Xeon).", "Together these used 13 vCPU-minutes."]}}